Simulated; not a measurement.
{"formula": "Fe3Ga", "space_group": "Fm-3m", "property": "relaxed structure and ground state", "method": {"name": "PBE+D3", "program": "dft", "in_general": "The crystal is relaxed with density functional theory in a plane-wave PAW code, using PBE+D3, with spin. That is PBE, a GGA functional, with the D3(BJ) correction for dispersion forces. DFT starts from a learned potential's guess (PET-MAD or PET-OMat) where that lies near the starting structure, and from the starting structure too where the guess goes far. A few collinear magnetic orders are tried wherever a moment survives, and the relaxation keeps the starting symmetry unless such an order lowers it. All this is at 0 K, for perfectly ordered crystals, without zero-point energy, spin–orbit coupling or a Hubbard U.", "caveats": ["Fe–Ga crystals of this composition are usually body-centred cubic, and only partly ordered. This is their fully ordered form, in Fm-3m, with the same cubic axes."]}, "structure": {"cell": {"a": 5.699}, "sites": [["Fe", "4a", 0, 0, 0], ["Fe", "8c", 0.25, 0.25, 0.25], ["Ga", "4b", 0.5, 0.5, 0.5]], "relaxed_in": "PBE+D3", "starting_structure": "a calculated one from the Materials Project", "before_relaxation": {"space_group": "Fm-3m", "cell": {"a": 5.783}, "sites": [["Fe", "4a", 0, 0, 0], ["Fe", "8c", 0.25, 0.25, 0.25], ["Ga", "4b", 0.5, 0.5, 0.5]]}}, "values": {"volume_Å3_per_atom": 11.57, "density_g_per_cm3": 8.52, "formation_energy_eV_per_atom": -0.123, "band_gap_eV": 0.0, "magnetic_order": "ferromagnetic", "net_spin_moment_μB_per_formula_unit": 5.96, "largest_atomic_spin_moment_μB": 2.4}, "notes_on_the_results": {"notes": ["Relaxed Fe₃Ga: space group Fm-3m, 4 atoms in the primitive cell, 11.57 Å³ per atom, 8.52 g/cm³", "Neighbours: Fe1 has 8 Fe at 2.47 Å and 6 Ga at 2.85 Å. Fe2 has 10 Fe (4 at 2.47 and 6 at 2.85 Å) and 4 Ga at 2.47 Å. Ga has 14 Fe (8 at 2.47 and 6 at 2.85 Å).", "Formation energy: −0.123 eV per atom, from ferromagnetic bcc Fe (space group Im-3m) and α-Ga (space group Cmce).", "Magnetism: ferromagnetic, with a net moment of 5.96 μB per formula unit (μ₀M = 1.502 T). The moments within atomic spheres, whose radii are about 0.4 of each atom's shortest bond and so grow with it, are Fe1 2.40, Fe2 1.88, Ga −0.06 μB.", "This is the lowest state found from 14 collinear starts. On the structure relaxed from parallel spins, rougher runs with fewer k-points give the states these energies in meV per Fe, by the share of pairs that are opposed: parallel, 0; 1/4 of Fe1–Fe2 at 2.47 Å and half of Fe2–Fe2 at 2.85 Å, +57; 1/4 of Fe1–Fe2 at 2.47 Å and 1/3 of Fe2–Fe2 at 2.85 Å, +70. With each relaxed and with the full k-points, the best other state of this shape lies 52 meV per Fe higher. One opposed order ends in a cell of another shape, which differs from this one by a strain of up to 8%, and lies 47 meV per Fe above this state. That isn't a coupling of the spins, and isn't counted as one. An order that turns over less often, as with two layers up and two down, or unevenly, as with one spin in four, lies closer to parallel spins, at +47 meV per Fe with the full k-points, but isn't counted as the best other state. The list leaves out further states, from +91 up.", "Band gap (PBE+D3): none, so it is a metal. The density of states at the Fermi level, averaged over about 0.1 eV, is 0.69 per eV per atom. Its spin polarisation is 41%, in favour of the minority spin."]}, "run_times": {"this_calculation": ["PBE+D3 single point, 16 runs: from 5 s (4 atoms, 9×9×9 k-mesh, light settings) to 25 s (16 atoms, 216 k-points, spin-polarised, light settings) on 4 vCPUs (Intel Xeon), summing to 3.1 min.", "PBE+D3 single point (16 atoms, 480 k-points, spin-polarised): 15 s on 16 vCPUs (Intel Xeon).", "PBE+D3 relaxation, 2 runs (4 atoms, spin-polarised): 11 s (9×9×9 k-mesh, 5 steps) and 27 s (17×17×17 k-mesh, 4 steps) on 4 vCPUs (Intel Xeon).", "PBE+D3 relaxation, 6 runs (spin-polarised): from 4 s (8 atoms, 392 k-points, 2 steps) to 21 s (16 atoms, 210 k-points, 10 steps) on 16 vCPUs, summing to 61 s.", "PBE+D3 single point, 3 runs (spin-polarised, light settings): from 14 s to 37 s (both of those: 4 atoms, 9×9×9 k-mesh) on 4 vCPUs (Intel Xeon), summing to 83 s.", "PBE+D3 single point with band energies (4 atoms, 17×17×17 k-mesh, bands at 145 k-points, spin-polarised): 16 s on 4 vCPUs (Intel Xeon).", "s-dftd3, D3 dispersion energies at several volumes (4 atoms): 1 s on 4 vCPUs (AMD EPYC).", "Together these used 42 vCPU-minutes."]}}